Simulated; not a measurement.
{"formula": "HfCo2", "space_group": "Fd-3m", "property": "surface energy and work function", "of": {"face": "(1 0 0)", "terminations": ["Hf, with 2 Co at 0.86 Å beneath it as cut", "2 Co, with Hf at 0.86 Å beneath it as cut"]}, "method": {"name": "r²SCAN on a slab", "program": "dft", "known_error": "In our r²SCAN tests on four faces of Fe and Ni, work functions were 0.25 to 1.0 eV too low, and Fe's mean surface energy matched measurement; other magnets' are untested."}, "notes": ["The slab was started in the crystal's magnetic order, and no other was tried at the face.", "The surface stress is rough: in our test on one face of a metal, it went from 0.8 to 1.9 N/m with the mesh and the thickness.", "The moments are sizes, for each element's outermost atoms, however deep those lie. Each is within a sphere whose radius is about 0.4 of its atom's shortest bond, so a change in that bond at the face changes the value by that alone.", "The cut breaks 42.1 Hf–Co (2.86 Å), 16.8 Co–Co (2.44 Å) and 8.4 Hf–Hf (2.98 Å) bonds per nm², for the two new faces together.", "The slab's two sides differ, so its energy and stress are their means, and any pair of numbers is in the order of the terminations.", "The slab is bare and stoichiometric. A learned potential (PET-OMat) chose its cut and starting positions, from which r²SCAN relaxed it, with its middle held. A reconstruction may have been missed, and no other thickness was tried.", "The values leave out spin–orbit coupling.", "The remaining notes are on the crystal's structure and ground state.", "r²SCAN puts the magnetic metals Cr, Fe and Co too low in energy beside many of their compounds, so one that has been made can seem unstable, most of all where that element is among its competing phases.", "r²SCAN can give a metal moments that are too large, or that the real one lacks, and can choose the wrong order."], "caution": "The crystal's structure or ground state is in some doubt; see the notes after the results.", "structure": {"origin_choice": 2, "cell": {"a": 6.89}, "sites": [["Hf", "8a", 0.125, 0.125, 0.125], ["Co", "16d", 0.5, 0.5, 0.5]], "relaxed_in": "r²SCAN", "starting_structure": "a measured one from the Crystallography Open Database", "slab": {"atoms": 18, "thickness_A": 10.3, "surface_cell": {"a": 4.87, "b": 4.87, "gamma": 90.0}}}, "values": {"mean_surface_energy_J_per_m2": 2.64, "work_function_eV": [3.44, 4.2], "mean_tensile_surface_stress_averaged_over_directions_N_per_m": 1.9, "outer_atoms_move_out_from_slab_middle_A": [{"Hf": -0.16}, {"Co": -0.18}], "moment_within_spheres_of_topmost_atoms_μB": [{"Co": 1.61}, {"Co": 1.6}], "their_moment_within_spheres_in_the_crystal_μB": [{"Co": 1.34}, {"Co": 1.34}]}, "ground_state": {"method": "r²SCAN", "program": "dft", "energy_above_hull_meV_per_atom": 22, "magnetic_order": "ferromagnetic"}, "notes_on_the_results": {"notes": ["Another cut of this face gives 2.59 J/m².", "The remaining notes are on the crystal's structure and ground state.", "Learned potentials relaxed some other structures of this formula and put them higher, and DFT didn't calculate them, so one may still be lower."]}, "run_times": {"this_property": ["The learned potential PET-OMat, first guess at the structure, which DFT may not use (6 atoms): 12 s on 4 vCPUs (AMD EPYC).", "The learned potential PET-OMat, screening and relaxations of candidate slabs, 4 runs (at most 96 atoms): from 35 s (1 face) to 2.2 min (7 faces) on 16 vCPUs, summing to 4.1 min.", "r²SCAN relaxation in a fixed cell, 7 runs (spin-polarised, cell with vacuum): from 67 s (18 atoms, 64 k-points, 5 steps) to 22 min (60 atoms, 24 k-points, 9 steps) on 16 vCPUs (AMD EPYC), summing to 61 min.", "r²SCAN single point, 9 runs (spin-polarised): from 76 s (12 atoms, 1,216 k-points) to 7.0 min (36 atoms, 84 k-points, cell with vacuum) on 16 vCPUs (AMD EPYC), summing to 32 min.", "r²SCAN single point, 3 runs (6 atoms, spin-polarised): from 2.0 min (2,448 k-points) to 5.8 min (2,592 k-points) on 4 vCPUs (AMD EPYC), summing to 10 min.", "r²SCAN single point (60 atoms, 48 k-points, spin-polarised, cell with vacuum): 8.1 min on 32 vCPUs (AMD EPYC).", "Together these used 31 vCPU-hours.", "These runs were for 7 cuts of its faces together."]}}